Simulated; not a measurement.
{"formula": "K5Ti3F14", "space_group": "P4/mnc", "property": "lattice thermal conductivity", "of": {"temperature_K": 300}, "method": {"name": "the phonons' Boltzmann equation by relaxation times, with three-phonon and isotope scattering but none by spins, and wave-like tunnelling between branches, on forces from r²SCAN+U", "program": "The DFT code and phono3py 4.13, with our own scripts for the force constants", "known_error": "In our tests near 300 K, some in PBEsol, crystals that were too anharmonic for this method or had imaginary modes came out at 0.3 to 4 times the measured value."}, "notes": ["The crystal is taken as perfectly ordered, and any mixing of its elements on one kind of site, as in a solid solution, would usually lower the conductivity, and greatly if their masses differ widely.", "The forces are those of the ferromagnetic state that was calculated, at 0 K. Heat that the spins carry is left out, and so is their scattering of phonons. That scattering would lower the lattice's part, above all where the spins are disordered. In our test at 300 K, MnF₂, MnO and MnTe, and NiO and Fe₂O₃ with a U, came out at 0.7 to 1.4 times their measured conductivities, but Cr₂O₃ at 3.4 times.", "An element's sites are numbered in the order in which the structure lists them.", "The remaining notes are on the crystal's structure and ground state.", "In our tests on five chlorides and bromides, the gap in r²SCAN with a U was up to 1.5 eV too narrow. We have tested no fluoride, whose gap may be several eV too narrow.", "r²SCAN+U can choose the wrong magnetic order, or give one to a crystal that really has none.", "A U can give moments to a compound with one d electron that really has none, as it does the metal SrVO₃, and VO₂, whose ions really pair."], "caution": "Some of these results are doubtful; see the notes after them.", "values": {"conductivity_W_per_m_K": null}, "structure": {"cell": {"a": 7.744, "c": 11.601}, "sites": [["K", "2a", 0, 0, 0], ["K", "8g", 0.2143, 0.7143, 0.25], ["Ti", "2b", 0, 0, 0.5], ["Ti", "4c", 0, 0.5, 0], ["F", "4e", 0, 0, 0.3336], ["F", "8h", 0.2514, 0.576, 0], ["F", "16i", 0.0458, 0.3206, 0.1147]], "relaxed_in": "r²SCAN+U (U = 1.4 eV on Ti)", "starting_structure": "a calculated one from the Materials Project"}, "ground_state": {"method": "r²SCAN+U", "program": "dft", "energy_above_hull_meV_per_atom": 0, "magnetic_order": "ferromagnetic", "kind_of_order_is_decided_in_this_method": false}, "notes_on_the_results": {"notes": ["The conductivity isn't settled, since the fitted force constants give imaginary phonons, among them one of 5i cm⁻¹ at M (in the Brillouin zone of P4/mnc), with 75% of its kinetic energy on F (50% on F3 and 20% on F2) and 19% on K (12% on K2), which may be the fit's error or a real instability.", "With the imaginary modes simply left out, phono3py gives 0.84 W/(m K) at 300 K, as a mean over directions, with principal values from 0.67 to 0.93. That is by relaxation times and tunnelling, and without four-phonon scattering. It may be far off, and counts as no value. In our test in DFT, five real crystals with modes of up to 110i cm⁻¹ came out at 0.3 to 1.9 times their measured conductivities.", "Its harmonic spectrum, by frozen waves, leaves it unsettled whether any mode is imaginary. The lowest came out at 15i cm⁻¹ at M.", "The remaining notes are on the crystal's structure and ground state.", "The magnetic order is undecided, since the lowest states are too close to rank with confidence."]}, "run_times": {"this_property": ["Drawing of randomly displaced supercells: 3 s on 4 vCPUs (Intel Xeon).", "r²SCAN+U single point, 34 runs (spin-polarised): from 62 s (132 atoms, 4 k-points) to 18 min (220 atoms, 2 k-points) on 16 vCPUs, summing to 2.6 h.", "r²SCAN+U single point, 2 runs (220 atoms, 2×2×2 k-mesh, spin-polarised): 28 to 63 min each on 32 vCPUs.", "PBEsol+U single point, 2 runs (44 atoms, 18 k-points, spin-polarised): 23 to 38 s each on 4 vCPUs (Intel Xeon).", "PBEsol+U single point (44 atoms, 64 k-points, spin-polarised): 27 s on 16 vCPUs (AMD EPYC).", "PBEsol+U search for the lowest filling of the orbitals (44 atoms, 4 k-points, spin-polarised, light settings): 4.8 min on 4 vCPUs (Intel Xeon).", "PBEsol+U relaxation (44 atoms, 18 k-points, spin-polarised, 5 steps): 12 s on 16 vCPUs (AMD EPYC).", "PBEsol+U single point with band energies, 2 runs (44 atoms, 64 k-points, spin-polarised): 23 s (bands at 26 k-points) and 57 s (bands at 25 k-points) on 16 vCPUs.", "PBEsol+U DFPT permittivity and Born charges with their ground state (44 atoms, 18 k-points, further k-points of its own for the field's response, spin-polarised): 1.9 min on 16 vCPUs (AMD EPYC).", "phono3py, harmonic phonons, after a fit of force constants to given forces (44 atoms, 75 q-points): 2.1 min on 16 vCPUs (Intel Xeon).", "phono3py, phonon Boltzmann transport by relaxation times with three-phonon scattering, after a fit of force constants to given forces (44 atoms, 75 q-points): 2.9 min on 16 vCPUs (Intel Xeon).", "Together these used 92 vCPU-hours."]}}